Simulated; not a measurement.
{"formula": "K2Sb2Se3S", "space_group": "P1", "property": "refractive index and optical absorption", "method": {"name": "r²SCAN+rVV10 by independent particles, moved to HSE06's gap, without excitons, local fields, phonons or spin–orbit coupling", "program": "dft", "known_error": "In our tests on 54 crystals with direct gaps over 1.2 eV, it missed the refractive index measured below the gap by 3% on average, while Abbe numbers were about a quarter too high, and absorption near the edge was often only half the measured."}, "notes": ["If p, d or f levels of Sb form a band edge, spin–orbit coupling mixes them, which can brighten a weak or forbidden transition, though not one that parity forbids, and can shrink the spread between polarisations.", "The onsets share the error of HSE06's gap. In our tests on 150 semiconductors to which it gave 1 to 4 eV, HSE06 missed the measured gap by 0.3 eV on average, and was up to about 1 eV too narrow in ionic ones.", "Coordinates of k are in the reciprocal axes of the conventional cell.", "The remaining notes are on the crystal's structure and ground state.", "The gap in r²SCAN+rVV10 is typically 20 to 30% too narrow, by our tests."], "caution": "Some of these results are doubtful; see the notes after them.", "values": {"refractive_index_at_long_wavelengths": 2.57, "electronic_permittivity": 6.63, "refractive_index_at_589_nm": 3.01, "refractive_index_at_589_nm_by_polarisation": {"at 26° from b": 2.53, "at 32° from a": 2.93, "at 9° from c": 3.49}, "birefringence_at_long_wavelengths": 0.647, "birefringence_at_589_nm": 0.966, "abbe_number": null, "onset_of_direct_absorption_at_1_per_μm_eV": 2.03, "onset_above_band_gap_eV": 0.19, "onset_of_direct_absorption_at_10_per_μm_eV": 2.69, "direct_absorption_at_589_nm_per_μm": 1.6, "efficiency_of_an_ideal_solar_cell_0.5_μm_thick_by_direct_absorption_percent": 19.8}, "structure": {"cell": {"a": 6.388, "b": 6.49, "c": 7.116, "alpha": 112.49, "beta": 110.37, "gamma": 91.81}, "sites": [["K", "1a", 0, 0, 0], ["K", "1a", 0.2932, 0.7183, 0.5099], ["Sb", "1a", 0.5618, 0.4598, 0.0246], ["Sb", "1a", 0.7442, 0.2726, 0.511], ["Se", "1a", 0.3568, 0.238, 0.5483], ["Se", "1a", 0.5165, 0.0701, 0.0382], ["Se", "1a", 0.9479, 0.4959, 0.9896], ["S", "1a", 0.7802, 0.6346, 0.4853]], "relaxed_in": "r²SCAN+rVV10", "starting_structure": "a calculated one from the Open Quantum Materials Database"}, "ground_state": {"method": "r²SCAN+rVV10", "program": "dft", "energy_above_hull_meV_per_atom": 6, "magnetic_order": "none"}, "notes_on_the_results": {"notes": ["Every transition is moved up by 0.43 eV, which makes the least direct gap 1.94 eV, as in HSE06. The band gap in HSE06 is 1.84 eV, and without phonons nothing is absorbed between the two.", "The transition across r²SCAN+rVV10's least direct gap, at a point near k = (0.49, −0.51, 0.13), is weak: its Kane energy 2|p|²/m is 0.32 eV, as a mean over polarisations. The first transition at that point whose mean Kane energy is 1 eV or more lies 0.65 eV higher.", "Some polarisation reaches 1 per μm at 1.96 eV, and at 2.49 eV all of them do, a spread of 0.53 eV. The first polarisation lies at 30° from c and the last at 56° from c, 81° apart.", "Up to 9 eV, the mean ε₂, smoothed by 0.1 eV, has peaks of 11 at 3.4 eV, 8.6 at 4.6 eV and 5.0 at 8.2 eV.", "Light of 589 nm lies above the direct gap, so the index there is the real part of a complex one, which we haven't tested and which can change fast with the wavelength. The mean index rises by 0.3496 from 656 to 486 nm, for an Abbe number of 5.8, which doesn't count, since the crystal absorbs at or near those wavelengths.", "Sunlight (AM1.5G) offers 18.6 mA/cm² above the band gap of 1.84 eV, of which a film 500 nm thick on a mirror, with no reflection at its front, absorbs 14.0 by direct transitions. With only the radiative loss of a perfect absorber with that gap, a film's efficiency would be 19.8%.", "Spin–orbit coupling, which is left out, narrows the least direct gap by 0.09 eV, and may move the onsets by as much."]}, "run_times": {"this_property": ["HSE06 single point with band energies (8 atoms, 72 k-points, bands at 10 k-points): 42 s on 16 vCPUs (Intel Xeon).", "r²SCAN+rVV10 single point with independent-particle optics (8 atoms, 96 k-points, 48-point k-mesh for the optics, 96 bands, k·p interpolation between the k-points): 65 s on 4 vCPUs (Intel Xeon).", "r²SCAN+rVV10 single point with independent-particle optics (8 atoms, 96 k-points, 1 k-point for the optics, 16 empty bands): 57 s on 4 vCPUs (Intel Xeon).", "Together these used 19 vCPU-minutes."]}}